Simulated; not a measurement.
{"formula": "MnSn3Se4", "space_group": "Cmmm", "property": "magnetocrystalline anisotropy and orbital moments", "method": {"name": "r²SCAN with spin–orbit coupling, in the projected form, by second variation", "program": "dft", "known_error": "On 20 ferromagnetic metals in our tests, given their measured structures and orders, it had the measured easy direction for 17 and the anisotropy constant within a factor of two for 10, but another order can reverse its sign. r²SCAN has no unique form for spins that can tilt. On 60 random magnets with small cells, in the DFT code but with older PAW data and coarser k-meshes, the spin–orbit part in its multicollinear form, which we trust less, differed from the projected form's by a median of 21%, and had the other sign for 6. In the projected form, second variation came within 10% of self-consistent runs for 56 of the 58 of those that had both."}, "notes": ["The anisotropy is for 0 K, and includes the dipolar energy. We haven't tested the orbital moments against measurements.", "The remaining notes are on the crystal's structure and ground state.", "The ground state's two gaps alone don't show whether spin–orbit coupling has inverted the bands.", "r²SCAN+rVV10 can give a metal moments that are too large, or that the real one lacks, and can choose the wrong order."], "caution": "The crystal's structure or ground state is in some doubt; see the notes after the results.", "structure": {"cell": {"a": 8.304, "b": 11.682, "c": 4.133}, "sites": [["Mn", "2a", 0, 0, 0], ["Sn", "2b", 0.5, 0, 0], ["Sn", "4f", 0.25, 0.25, 0.5], ["Se", "4h", 0.2286, 0, 0.5], ["Se", "4i", 0, 0.2377, 0]], "relaxed_in": "r²SCAN+rVV10", "starting_structure": "a calculated one from the Alexandria database"}, "values": {"anisotropy_constant_MJ_per_m3": 0.028, "anisotropy_energy_meV_per_magnetic_atom": 0.035, "easy_axis": "[0.06 1 0]", "hard_axis": "c", "direction_is_clear_of_the_k_point_error": false, "orbital_moments_μB": {"spins along [0.06 1 0]": {"Mn": 0.012}, "spins along [1 −0.03 0]": {"Mn": 0.015}}}, "ground_state": {"method": "r²SCAN+rVV10", "program": "dft", "energy_above_hull_meV_per_atom": 79, "magnetic_order": "antiferromagnetic"}, "notes_on_the_results": {"notes": ["In the calculated order, spins are opposed in all of the Mn–Mn pairs at 4.13 Å. The real crystal's pattern can be another.", "Spin–orbit coupling is added to the collinear state by second variation. In r²SCAN the spin moments within atomic spheres are Mn ±4.44 μB.", "The easiest direction comes out as [0.06 1 0]. Spins along [1 −0.03 0] cost 0.0346 meV per magnetic atom more, and along c, the hardest, 0.0895. The barrier between the first two is K = 0.0276 MJ/m³, to within about 0.0056 from the k-points and their smearing. K is less than semilocal functionals usually miss by in an insulator, so which direction is easier isn't settled. The order has less symmetry than the crystal, and this is for the domain whose spins are reversed by the shortest step along [1 −1 0] and kept by that along [110].", "In meV per magnetic atom, the energy along [1 −0.03 0] less that along [0.06 1 0] is made of +0.0326 from spin–orbit coupling in second variation and +0.0020 from the dipolar fields between the atoms (without a sample's shape). Half the change in each element's spin–orbit energy is Mn +0.0152, Sn +0.0733, Se −0.0542. That splits what two elements cause together equally between them, and would add up to the first part if second order were exact.", "Orbital moments are means over a site's atoms, projected on orthogonalised (Löwdin) atomic orbitals, in second variation, and positive where parallel to the atom's spin.", "The dipolar part is summed over the spin density of the run without spin–orbit coupling. It leaves out each atom's field on itself, taking an atom to be all the points that lie nearest to it. With touching spheres as the atoms, it would be +0.0014 meV per magnetic atom, in place of +0.0020.", "In its projected form, r²SCAN sees the spin density only along the direction that is being tested, so a tilt of the spins away from that direction has no exchange field.", "The finest k-mesh has 800 points, with a smearing of 0.1 eV. The directions are compared by their free energies at that smearing. The PAW data and the cutoff, of 528 eV, are the defaults of the DFT code.", "The remaining notes are on the crystal's structure and ground state.", "The ground state's bands, in r²SCAN+rVV10, touch or overlap only slightly, and that functional can close a real gap."]}, "run_times": {"this_property": ["r²SCAN single point (16 atoms, 100 k-points, spin-polarised): 27 s on 8 vCPUs (Intel Xeon).", "NumPy and SciPy, dipolar sum over the spin density: 6 s on 8 vCPUs (Intel Xeon).", "r²SCAN single point with force-theorem magnetic anisotropy, continued from the converged state (16 atoms, 100 k-points, 800-point k-mesh for the non-self-consistent bands, spin-polarised): 3.8 min on 8 vCPUs (Intel Xeon).", "Together these used 35 vCPU-minutes."]}}